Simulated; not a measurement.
{"formula": "C13H8BrNO3S", "space_group": "P-1", "property": "relaxed structure and formation energy", "method": {"name": "r²SCAN+rVV10", "program": "dft", "known_error": "On molecular and organic crystals with hydrogen in our tests, none with a Hubbard U, it put 14 formation energies 0.1 eV per atom below their measured enthalpies, and made volumes 5% too small, on average. Its competing phases and elements may have used any of our builds. Put on one zero, their energies agreed within 0.13 meV per atom in nine of ten, but about one magnetic run in fifty ended in another state."}, "notes": ["The hull is built from a list of measured and predicted phases of these elements, in the same method. Most of those were relaxed by a learned potential and then loosely by DFT, which in a few left the potential's cell as it was.", "The formation energy leaves out zero-point energy, which matters with so much hydrogen.", "The cohesive energy is relative to free atoms, and not to free molecules.", "An organic compound can lie far above the hull and still keep, since its bonds change only over high barriers.", "The groups are judged by their atoms' distances, and leave out bonds to metals.", "A label such as C1 counts that element's sites, in the structure's order.", "The formation energy is relative to graphite, H₂ molecules, O₂ molecules, N₂ molecules, orthorhombic S₈ and solid Br₂.", "Our list of phases has no other structure of this formula, so none was compared."], "caution": "Some of these results are doubtful; see the notes after them.", "values": {"formation_energy_eV_per_atom": -0.034, "energy_above_hull_meV_per_atom": 414, "cohesive_energy_eV_per_atom": 5.1, "band_gap_eV": 1.92, "gap_is_direct": false, "least_direct_gap_eV": 1.94, "density_g_per_cm3": 1.87, "volume_Å3_per_atom": 11.09, "magnetic_order": "none", "covalent_groups_of_non_metals_per_formula_unit": {"C13H8BrNO3S": 1}, "dimensions_of_bonding": 0, "is_polar": false, "nearest_neighbours_Å": {"C–H": 1.08, "O–N": 1.23, "C–O": 1.24, "C–C": 1.35, "C–S": 1.7, "C–Br": 1.88}, "neighbours": {"C1, C2, C3, C6, C8, C10 and C12": "1 H at 1.08 to 1.09 Å and 2 C at 1.35 to 1.46 Å (C–C–C 112 to 125°)", "C4": "1 H at 1.08 Å, 1 C at 1.37 Å and 1 S at 1.70 Å (C–C–S 112°)", "C5": "3 C (1 at 1.40, 1 at 1.41 and 1 at 1.45 Å)", "C7": "2 C at 1.39 and 1.41 Å (114° apart) and 1 Br at 1.88 Å", "C9": "2 C at 1.39 Å and 1 N at 1.45 Å", "C11": "2 C at 1.39 and 1.46 Å (137° apart) and 1 S at 1.73 Å", "C13": "1 O at 1.24 Å and 2 C at 1.46 Å", "H1, H2, H3, H4, H5, H6, H7 and H8": "1 C at 1.08 to 1.09 Å", "O1": "1 C at 1.24 Å", "O2 and O3": "1 N at 1.23 Å", "N": "2 O at 1.23 Å (123° apart) and 1 C at 1.45 Å", "S": "2 C at 1.70 and 1.73 Å (93° apart)", "Br": "1 C at 1.88 Å"}, "lowest_mixture_of_other_formulas": [{"formula": "C", "share_of_atoms": 0.463}, {"formula": "H2O", "space_group": "R-3", "share_of_atoms": 0.222, "formation_energy_eV_per_atom": -1.067, "structure_is_from": "the Materials Project"}, {"formula": "NH4Br", "space_group": "P-43m", "share_of_atoms": 0.222, "formation_energy_eV_per_atom": -0.6, "structure_is_from": "the Materials Project"}, {"formula": "CO2", "space_group": "Pa-3", "share_of_atoms": 0.056, "formation_energy_eV_per_atom": -1.384, "structure_is_from": "the Materials Project"}, {"formula": "S", "share_of_atoms": 0.037}], "energy_above_that_mixture_meV_per_atom": 414}, "structure": {"cell": {"a": 4.703, "b": 10.355, "c": 12.59, "alpha": 82.96, "beta": 82.27, "gamma": 82.65}, "sites": [["C", "2i", 0.0154, 0.0043, 0.2846], ["C", "2i", 0.0303, 0.5381, 0.6875], ["C", "2i", 0.0509, 0.6101, 0.1499], ["C", "2i", 0.048, 0.0125, 0.8155], ["C", "2i", 0.0828, 0.4964, 0.7944], ["C", "2i", 0.1461, 0.5256, 0.3626], ["C", "2i", 0.1991, 0.1029, 0.2795], ["C", "2i", 0.2289, 0.6746, 0.1992], ["C", "2i", 0.2689, 0.6327, 0.3059], ["C", "2i", 0.267, 0.561, 0.8496], ["C", "2i", 0.2745, 0.1616, 0.176], ["C", "2i", 0.3876, 0.6707, 0.8095], ["C", "2i", 0.4333, 0.2709, 0.127], ["H", "2i", 0.0119, 0.6425, 0.0674], ["H", "2i", 0.0672, 0.0504, 0.6415], ["H", "2i", 0.1299, 0.6199, 0.6424], ["H", "2i", 0.1825, 0.0814, 0.8346], ["H", "2i", 0.1944, 0.4926, 0.4437], ["H", "2i", 0.3357, 0.7552, 0.1561], ["H", "2i", 0.31, 0.5155, 0.9292], ["H", "2i", 0.3541, 0.7194, 0.7304], ["O", "2i", 0.4133, 0.3108, 0.0313], ["O", "2i", 0.4294, 0.2091, 0.6906], ["O", "2i", 0.4565, 0.6698, 0.4579], ["N", "2i", 0.4445, 0.7022, 0.3611], ["S", "2i", 0.1127, 0.0904, 0.0853], ["Br", "2i", 0.3072, 0.1474, 0.4078]], "relaxed_in": "r²SCAN+rVV10", "before_relaxation": {"source": "a measured one from the Crystallography Open Database", "space_group": "P-1", "cell": {"a": 4.81, "b": 10.786, "c": 12.771, "alpha": 81.83, "beta": 83.71, "gamma": 85.32}, "sites": [["C", "2i", 0.0182, 0.0077, 0.2825], ["C", "2i", 0.0258, 0.5385, 0.6878], ["C", "2i", 0.0438, 0.6065, 0.1525], ["C", "2i", 0.0465, 0.0063, 0.815], ["C", "2i", 0.0829, 0.4995, 0.7923], ["C", "2i", 0.1483, 0.5251, 0.3609], ["C", "2i", 0.1991, 0.1054, 0.2781], ["C", "2i", 0.2194, 0.671, 0.2003], ["C", "2i", 0.2645, 0.6309, 0.3043], ["C", "2i", 0.2684, 0.5648, 0.8469], ["C", "2i", 0.2717, 0.1638, 0.1766], ["C", "2i", 0.3856, 0.6715, 0.8085], ["C", "2i", 0.4353, 0.271, 0.1287], ["H", "2i", 0.0087, 0.6338, 0.0825], ["H", "2i", 0.048, 0.041, 0.6551], ["H", "2i", 0.1071, 0.609, 0.6501], ["H", "2i", 0.1649, 0.0656, 0.8272], ["H", "2i", 0.1874, 0.4977, 0.4305], ["H", "2i", 0.3056, 0.7402, 0.1627], ["H", "2i", 0.3076, 0.5282, 0.9146], ["H", "2i", 0.3535, 0.7103, 0.7406], ["O", "2i", 0.4159, 0.3103, 0.0344], ["O", "2i", 0.4379, 0.2127, 0.6936], ["O", "2i", 0.4633, 0.6687, 0.4522], ["N", "2i", 0.4441, 0.7013, 0.3579], ["S", "2i", 0.1097, 0.0949, 0.0871], ["Br", "2i", 0.3108, 0.1464, 0.4051]]}}, "measured": ["Measured at 291 K: a = 4.810 Å, b = 10.786 Å, c = 12.771 Å, α = 81.83°, β = 83.71° and γ = 85.32° (Harrison et al., Acta Crystallographica E, 2007; COD 2215658). The relaxed volume is 7.9% smaller. In the measured cell, the relaxed fractional coordinates put every atom but H within 0.08 Å of its measured place, and every H within 0.24 Å. A measured place of H is often rough, above all where it was found with X-rays, which hardly see H and put it too near the atom that it is bonded to."], "notes_on_the_results": {"notes": ["DFT reaches this structure both by itself and after a learned potential has taken the relaxation's first steps. No distortion of lower symmetry was looked for, except any that an order of spins or orbitals brings, so the crystal may be unstable against one.", "Its volume ends 8% smaller than in the measured structure from which it began. The calculation leaves out thermal and zero-point expansion.", "The strongest bonds, judged by their lengths, form separate C₁₃H₈O₃NSBr groups, and the shortest contact between those is H–H at 2.16 Å. Between atoms other than H it is C–O at 3.04 Å.", "No moments survive from a start with parallel spins.", "The band gap is indirect, from the zone-boundary point k = (0.5, 0.5, 0) to the zone-boundary point k = (0.5, 0, 0). The least direct gap lies at the zone-boundary point k = (0.5, 0, 0). Here k is in the reciprocal axes of the conventional cell.", "In our tests on crystals of molecules, so narrow a gap in r²SCAN+rVV10 was typically 25 to 40% narrower than HSE06's, which may itself be too narrow."]}, "run_times": {"relaxation_and_ground_state": ["The learned potential PET-MAD, first guess at the structure, which DFT may not use (54 atoms): 24 s on 4 vCPUs (AMD EPYC).", "r²SCAN+rVV10 single point, 2 runs (54 atoms, spin-polarised): 16 s (16 k-points) and 20 s (20 k-points) on 16 vCPUs (Intel Xeon).", "r²SCAN+rVV10 relaxation, 5 runs (54 atoms): from 10 s (20 k-points, 2 steps) to 53 s (16 k-points, 14 steps) on 16 vCPUs (Intel Xeon), summing to 2.5 min.", "r²SCAN+rVV10 single point with band energies, 2 runs (54 atoms, 20 k-points): 11 s (bands at 15 k-points) and 21 s (bands at 76 k-points) on 16 vCPUs (Intel Xeon).", "Together these used 60 vCPU-minutes."]}}